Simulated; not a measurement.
{"formula": "BaAc2BeS5", "space_group": "I4/mcm", "property": "band gap", "method": {"name": "HSE06, without phonons or spin–orbit coupling, but for the values that name the coupling", "program": "dft", "known_error": "In our tests on 150 semiconductors to which it gave 1 to 4 eV, HSE06 missed the measured gap by 0.3 eV on average, and was up to about 1 eV too narrow in ionic ones."}, "notes": ["The change that spin–orbit coupling makes to the gap is from HSE06 made self-consistent with it.", "In our tests on 16 gaps under 4 eV, HSE06 with the coupling was 0.2 eV narrower than measured on average, and it can be 1 eV narrower in an ionic crystal.", "Coordinates of k are in the reciprocal axes of the conventional cell."], "structure": {"cell": {"a": 8.211, "c": 13.153}, "sites": [["Ba", "4a", 0, 0, 0.25], ["Be", "4b", 0, 0.5, 0.25], ["Ac", "8h", 0.1654, 0.6654, 0], ["S", "4c", 0, 0, 0], ["S", "16l", 0.1404, 0.6404, 0.3537]], "relaxed_in": "r²SCAN", "starting_structure": "a calculated one from the Alexandria database"}, "values": {"band_gap_eV": 3.15, "gap_type": "indirect", "valence_top_at": "Γ", "conduction_bottom_at": "zone-boundary point k = (0, 0, 1)", "least_direct_gap_eV": 3.19, "least_direct_gap_at": "zone-boundary point k = (0, 0, 1)", "band_gap_with_spin_orbit_eV": 3.03, "least_direct_gap_with_spin_orbit_eV": 3.12}, "ground_state": {"method": "r²SCAN", "program": "dft", "energy_above_hull_meV_per_atom": 0, "band_gap_eV": 2.68, "band_gap_with_spin_orbit_eV": 2.58, "magnetic_order": "none"}, "run_times": {"this_property": ["HSE06 single point with band energies (18 atoms, 3×3×3 k-mesh, bands at 5 k-points): 18 s on 32 vCPUs (AMD EPYC).", "HSE06 single point (18 atoms, 2×2×2 k-mesh): 23 s on 16 vCPUs (Intel Xeon).", "HSE06+SOC single point (18 atoms, 2×2×2 k-mesh): 5.7 min on 32 vCPUs (Intel Xeon).", "Together these used 3.3 vCPU-hours."]}}